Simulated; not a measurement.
{"formula": "Ca5YTe6", "space_group": "C2/m", "property": "optical response and colour of a metal", "method": {"name": "r²SCAN+rVV10", "program": "dft", "known_error": "In our tests on 21 metals, its reflectance near 633 nm missed the measured one by 4 percentage points in the median, but by 19 to 28 in copper, TiN and AuAl₂, and in an earlier test by 38 in VN."}, "notes": ["The spectrum is that of independent particles, without local fields or spin–orbit coupling. The free electrons' damping isn't calculated, but taken as 0.1 eV. The transitions between bands are smeared by 0.1 eV, and their lifetimes, which would smooth peaks and dips, are left out.", "A reflectance is a flat surface's at normal incidence, and the colour is that of its mirror reflection in daylight. They and ε are means over polarisations. The film is free-standing and has that mean ε, and the sunlight is AM1.5G. The sphere is far smaller than the wavelength, and a value for a range is a mean over photon energy.", "The lowest plasmon is taken as the first energy at which ε₁ rises through zero with an ε₂ under 2, or under 5 if that zero is sharp. The strongest peak of energy loss can lie far higher."], "structure": {"cell": {"a": 7.709, "b": 13.349, "c": 7.708, "beta": 109.48}, "sites": [["Ca", "2a", 0, 0, 0], ["Ca", "4g", 0, 0.332, 0], ["Ca", "4h", 0, 0.1664, 0.5], ["Y", "2d", 0, 0.5, 0.5], ["Te", "4i", 0.254, 0, 0.7479], ["Te", "8j", 0.2469, 0.3355, 0.7473]], "relaxed_in": "r²SCAN+rVV10", "starting_structure": "a calculated one from the Alexandria database"}, "values": {"unscreened_plasma_energy_of_free_electrons_eV": 2.59, "polarisation_of_plasmon_and_onset": "none, as they are those of the mean ε", "lowest_plasmon_eV": 1.03, "interband_onset_eV": null, "width_of_clear_window_above_plasmon_eV": 1.87, "reflectance_percent": {"450 nm": 24, "550 nm": 19, "633 nm": 16, "650 nm": 16}, "permittivity_at_633_nm": {"ε1": 5.5, "ε2": 0.35}, "interband_ε2": {"0.5 eV": 0.4, "0.75 eV": 0.12, "1 eV": 0.04, "1.25 eV": 0.18, "1.5 eV": 0.28, "2 eV": 0.26, "3 eV": 2.5, "5 eV": 8.5}, "colour_CIELAB": {"L*": 51, "a*": 0, "b*": -9, "C*": 9}, "sunlight_absorbed_by_an_opaque_piece_percent": 75, "daylight_through_a_10_nm_film_percent": 87, "width_of_hyperbolic_range_eV": 0.0, "absorption_of_a_small_sphere_in_water_um2_per_um3": {"400 to 700 nm": 1.5, "700 to 1350 nm": 3.3}, "mean_interband_ε2_from_800_to_2500_nm": 0.17}, "ground_state": {"method": "r²SCAN+rVV10", "program": "dft", "energy_above_hull_meV_per_atom": 17, "magnetic_order": "none"}, "notes_on_the_results": {"notes": ["With the transitions between bands, the lowest plasmon lies at 1.03 eV, where the mean ε₁ rises through zero and ε₂, with the free electrons' part, is 0.65.", "Up to 8 eV, the mean ε₂ of the transitions between bands has local peaks of 10 at 5.6 eV and 8.1 at 7.0 eV. It is already over 1 at 0.3 eV, the lowest energy that is looked at, so no onset is given. But it falls under 1 higher up. Counting only energies below 5 eV, it stays there longest from 0.37 eV, and that stretch ends at 2.90 eV. It stays under 1 from the plasmon up to 2.90 eV, which is a clear window of 1.87 eV.", "Between 0.5 and 5 eV, a small sphere of it in water absorbs with its most prominent peak at 0.85 eV, where its cross-section for each volume is 73 μm² per μm³ and ε is −3.6 + 1.2i for the polarisation that absorbs most. The sphere's plasmon needs ε₁ near −3.5 and a small ε₂.", "From 6.65 eV to 6.89 eV, ε₁ is negative for one polarisation and positive for another, and that is the widest of several such stretches. But to count as hyperbolic it has to be larger in size than ε₂ in both, and no such range is 0.05 eV wide. Within that stretch it comes nearest at 6.85 eV, where ε is −0.21 + 7.5i along b and 0.21 + 7.5i along c.", "The remaining notes are on the crystal's structure and ground state.", "The ground state's Fermi level lies about 0.6 eV above a gap of about 1.6 eV, with 1 electron between them for every 12 atoms."]}, "run_times": {"this_property": ["r²SCAN+rVV10 single point with independent-particle optics (12 atoms, 192 k-points, 96-point k-mesh for the optics, 212 bands, k·p interpolation between the k-points): 82 s on 16 vCPUs (AMD EPYC)."]}}